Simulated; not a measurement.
{"formula": "Ni2HfSnO6", "space_group": "R3", "property": "refractive index and optical absorption", "method": {"name": "r²SCAN+U by independent particles, moved to HSE06's gap, without excitons, local fields, phonons or spin–orbit coupling", "program": "dft", "known_error": "We have no test on magnets, and in our tests on 54 other crystals with direct gaps over 1.2 eV, it missed the refractive index measured below the gap by 3% on average."}, "notes": ["In a magnet one shift for all transitions is crude, and those within an ion's own shell, which colour many such crystals, are missing.", "The onsets share the error of HSE06's gap. In our tests on 44 magnetic insulators of 3d metals, HSE06 missed the measured gap, mostly an edge of absorption, by 0.7 eV on average, and was usually too wide.", "The remaining notes are on the crystal's structure and ground state.", "In our tests on oxides of divalent Mn or Ni, the gap in r²SCAN with a U was mostly too narrow, by up to 1.8 eV.", "r²SCAN+U can choose the wrong magnetic order, or give one to a crystal that really has none."], "structure": {"cell": {"a": 5.216, "c": 14.177}, "sites": [["Ni", "3a", 0, 0, 0], ["Ni", "3a", 0, 0, 0.4973], ["Hf", "3a", 0, 0, 0.2036], ["Sn", "3a", 0, 0, 0.7012], ["O", "9b", 0.032, 0.6687, 0.2679], ["O", "9b", 0.0318, 0.3608, 0.7666]], "relaxed_in": "r²SCAN+U (U = 2.4 eV on Ni)", "starting_structure": "a calculated one from the Alexandria database"}, "values": {"refractive_index_at_long_wavelengths": 2.03, "electronic_permittivity": 4.11, "refractive_index_at_589_nm": 2.07, "refractive_index_at_589_nm_by_polarisation": {"across c": 2.08, "along c": 2.05}, "birefringence_at_long_wavelengths": 0.025, "birefringence_at_589_nm": 0.027, "abbe_number": 36, "onset_of_direct_absorption_at_1_per_μm_eV": 4.97, "onset_above_band_gap_eV": 0.43, "onset_of_direct_absorption_at_10_per_μm_eV": 5.19, "direct_absorption_at_589_nm_per_μm": 0, "efficiency_of_an_ideal_solar_cell_0.5_μm_thick_by_direct_absorption_percent": 0.0}, "ground_state": {"method": "r²SCAN+U", "program": "dft", "energy_above_hull_meV_per_atom": 44, "magnetic_order": "ferrimagnetic"}, "notes_on_the_results": {"notes": ["Every transition is moved up by 0.98 eV, which makes the least direct gap 4.61 eV, as in HSE06. The band gap in HSE06 is 4.54 eV, and without a phonon or the flip of a spin nothing is absorbed between the two.", "The transition across r²SCAN+U's least direct gap, at Γ, is weak: its Kane energy 2|p|²/m is 0.20 eV, as a mean over polarisations (0.29 across c and 0.00 along c). That is summed over the 2 transitions within about 0.03 eV of the lowest. The first transition at that point whose mean Kane energy is 1 eV or more lies 0.68 eV higher.", "Direct absorption that is under 1 per μm, but can still matter in a thick piece, begins at the least direct gap of 4.61 eV.", "The polarisations' onsets lie close together: their spread, from where one reaches 1 per μm to where all do, is 0.04 eV.", "Up to 12 eV, the mean ε₂, smoothed by 0.1 eV, has peaks of 2.0 at 5.5 eV, 4.7 at 7.1 eV, 4.3 at 7.8 eV and 4.0 at 10.5 eV.", "The remaining notes are on the crystal's structure and ground state.", "Its opposed Ni moments are equal, as in an antiferromagnet, and it counts as ferrimagnetic only because no symmetry relates their sites."]}, "run_times": {"this_property": ["HSE06 single point with band energies (10 atoms, 4×4×4 k-mesh, bands at 2 k-points, spin-polarised): 56 s on 16 vCPUs (AMD EPYC).", "r²SCAN+U single point with independent-particle optics (10 atoms, 7×7×7 k-mesh, 98 bands, k·p interpolation between the k-points, spin-polarised): 2.2 min on 4 vCPUs (AMD EPYC).", "r²SCAN+U single point with independent-particle optics (10 atoms, 7×7×7 k-mesh, 1 k-point for the optics, 32 empty bands, spin-polarised): 94 s on 4 vCPUs (AMD EPYC).", "Together these used 30 vCPU-minutes."]}}